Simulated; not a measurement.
{"formula": "ThTl2Po3", "space_group": "C2/m", "property": "orbital make-up of the electronic states", "method": {"name": "r²SCAN+rVV10, with Löwdin's projections of the states", "program": "our DFT code", "known_error": "In our tests on 61 crystals, our DFT code and VASP agreed within 0.05 eV on a centre and 1 point on a share nine times in ten, but another choice of orbitals often changes a share by 10 to 60% of itself, and typically moves a centre by 0.1 eV, or by 0.3 for an early metal's d and 0.7 for a metal's p."}, "notes": ["Our DFT code projects the states on free atoms' orbitals, made orthogonal by Löwdin's method, and our own script averages over energy, so counts and shares are approximate.", "A shell's centre is the mean energy of the middle 80% of its filled states, over all its element's atoms, and its marks are the means around their 10% and 90% points. Its count includes its share of the bonds, so a formally empty shell has one too.", "Energies are from the valence-band top, and states are counted down to −12 eV, or −17 for Th 6d, Tl 6s, Tl 6p and Po 6p. A shell may have gaps between its marks, so its centre is a mean and needn't be a level. Weight in a distant band can pull a mark far out, and the centre too.", "The shares of the highest filled and the lowest empty state are means over any states that are degenerate with them. Those within 0.3 eV can differ, since a flatter band nearby can outweigh that state.", "In reality the 5f states of Th are much changed by spin–orbit coupling and by correlation, which are left out, so their figures are only a rough guide.", "The rest of the states lies in shells that aren't named, such as most elements' outer s, or in no orbital, as between the atoms. Most metals' empty p shells aren't projected on, so their neighbours' counts and shares take in part of that weight.", "The d shell of Th is wide enough to take in part of the neighbours' states, so its weight in the filled states can be too high.", "The f shell of Th is empty in the free atom, so its count is mixed in from other states, and its weight in the filled states depends much on the projection.", "r²SCAN puts the empty f levels of Th too low, so their share of the lowest empty states can be too high.", "These states are calculated without spin–orbit coupling, which would split Po 6p, Th 5f, Th 6d and Tl 6p.", "The remaining notes are on the crystal's structure and ground state.", "Nearly all the compounds of Po from which the hull is built are copies of like elements' compounds, so a missing competing phase is likelier than usual.", "Without spin–orbit coupling, the gap in r²SCAN+rVV10 of a compound of Pb, Bi or Po can be far wider than the real one, as it is in PbTe and Bi₂Te₃.", "With spin–orbit coupling a gap in r²SCAN+rVV10 is usually too narrow, so it needn't be nearer the real one than the gap without."], "values": {"filled_shells": {"Th 6d": {"electrons_per_atom": 2.4, "centre_eV": -2.41, "lower_mark_eV": -8.9, "upper_mark_eV": -0.9}, "Th 5f": {"electrons_per_atom": 0.5, "centre_eV": -1.14, "lower_mark_eV": -2.3, "upper_mark_eV": -0.5}, "Tl 6s": {"electrons_per_atom": 1.9, "centre_eV": -5.02, "lower_mark_eV": -6.0, "upper_mark_eV": -1.0}, "Tl 6p": {"electrons_per_atom": 1.1, "centre_eV": -3.32, "lower_mark_eV": -12.1, "upper_mark_eV": -1.2}, "Po 6p": {"electrons_per_atom": 4.3, "centre_eV": -1.94, "lower_mark_eV": -4.0, "upper_mark_eV": -0.8}}, "shares_within_0.3_eV_of_the_valence_band_top_percent": {"Po 6p": 58, "Tl 6s": 18, "Th 5f": 15, "Th 6d": 4, "Tl 6p": 2, "the rest": 2}, "shares_within_0.3_eV_of_the_conduction_band_bottom_percent": {"Th 6d": 43, "Th 5f": 32, "Tl 6p": 13, "Po 6p": 5, "the rest": 7}, "shares_of_the_highest_filled_state_percent": {"Po 6p": 59, "Th 5f": 20, "Tl 6s": 19, "the rest": 2}, "shares_of_the_lowest_empty_state_percent": {"Tl 6p": 44, "Th 5f": 34, "Th 6d": 10, "Po 6p": 2, "the rest": 9}}, "structure": {"cell": {"a": 8.197, "b": 14.039, "c": 8.509, "beta": 108.15}, "sites": [["Th", "4g", 0, 0.3315, 0], ["Tl", "2a", 0, 0, 0], ["Tl", "2d", 0, 0.5, 0.5], ["Tl", "4h", 0, 0.1574, 0.5], ["Po", "4i", 0.281, 0, 0.7781], ["Po", "8j", 0.2432, 0.3221, 0.7659]], "relaxed_in": "r²SCAN+rVV10", "starting_structure": "a guess, made by putting other elements into another crystal's structure, with its cell estimated from like compounds, by learned potentials and a fit to DFT's volumes"}, "ground_state": {"method": "r²SCAN+rVV10", "program": "our DFT code", "energy_above_hull_meV_per_atom": 0, "magnetic_order": "none"}, "run_times": {"this_property": ["Our DFT code, r²SCAN+rVV10 single point with density of states (12 atoms, 48 k-points, 448-point k-mesh for the density of states): 76 s on 16 vCPUs (Intel Xeon)."]}}